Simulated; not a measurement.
{"formula": "Ta0.476Nb0.524Te2", "space_group": "C2/m", "property": "random alloy", "of": {"alloy": "Ta1-xNbxTe2", "x": 0.524}, "method": {"name": "r²SCAN+rVV10 on a special quasirandom cell of 63 atoms, at 0 K and without the entropy of mixing", "program": "The DFT code, and icet 4.0 for the arrangement", "known_error": "We have no test on such alloys, and in our tests on eight alloys of two metals, the mixing energy missed the measured or fitted one by 17 meV per atom on average, and by 48 in Cu–Au."}, "notes": ["Neither end member was found to have moments, and the cell was calculated without spin.", "Ta is spread evenly over 2 kinds of site, though real atoms may prefer one.", "The formation energy is relative to bcc Nb, bcc Ta and trigonal Te."], "structure": {"cell": {"a": 14.81, "b": 3.672, "c": 9.459, "beta": 110.96}, "sites": [[{"Ta": 0.476, "Nb": 0.524}, "2a", 0, 0, 0], [{"Ta": 0.476, "Nb": 0.524}, "4i", 0.3614, 0, 0.7099], ["Te", "4i", 0.005, 0, 0.3065], ["Te", "4i", 0.2954, 0, 0.3803], ["Te", "4i", 0.3521, 0, 0.9865]], "relaxed_in": "r²SCAN+rVV10", "starting_structure": "one between the relaxed TaTe2 and NbTe2, both begun in the structure of TaTe2, which is a measured one from the Crystallography Open Database"}, "values": {"mixing_energy_meV_per_atom": -1.4, "interaction_parameter_eV_per_shared_site": -0.016, "formation_energy_eV_per_atom": -0.491, "density_g_per_cm3": 8.09, "volume_Å3_per_atom": 26.69, "volume_above_vegards_law_percent": 0.1}, "ground_state": {"method": "r²SCAN+rVV10", "program": "dft", "energy_above_hull_meV_per_atom": 2}, "notes_on_the_results": {"notes": ["By a learned potential, TaTe2 would distort in this structure and gain 4 meV per atom. Its energy and volume leave that out, while the alloy's cell was free to distort, so the mixing energy may be too low, and the departure from Vegard's law may be the distortion's.", "Among measured and predicted phases the hull is of TaNb2Te6 (Cm) and TaTe2 (C2/m), and lies 3 meV per atom below the end members in this structure, from which the mixing energy is taken.", "The mixing energy takes the end members on the cell's own k-points, and would be −1.4 meV per atom with them on their usual meshes. In our tests on small cells of metals, the k-points left errors of up to 4 meV per atom in the mixing energy.", "The structure is the supercell's average, in TaTe2's symmetry, and the atoms lie up to 0.04 Å from its sites. A learned potential took the relaxation's first steps, and DFT finished it."]}, "run_times": {"this_property": ["r²SCAN+rVV10 single point, 8 runs: from 7 s (9 atoms, 36 k-points, spin-polarised) to 44 s (18 atoms, 72 k-points, spin-polarised, light settings) on 4 vCPUs, summing to 2.1 min.", "r²SCAN+rVV10 single point, 2 runs (18 atoms, spin-polarised, light settings): 11 s (80 k-points) and 22 s (72 k-points) on 16 vCPUs.", "r²SCAN+rVV10 single point (18 atoms, 72 k-points, spin-polarised, light settings): 3 s on one H100 GPU.", "r²SCAN+rVV10 relaxation, 2 runs (9 atoms): 12 s (144 k-points, 8 steps) and 22 s (441 k-points, 5 steps) on 16 vCPUs (AMD EPYC).", "r²SCAN+rVV10 single point with band energies (9 atoms, 225 k-points, bands at 268 k-points): 3 s on one H100 GPU.", "r²SCAN+rVV10 single point with density of states (9 atoms, 90 k-points, 720-point k-mesh for the density of states): 34 s on 4 vCPUs (Intel Xeon Platinum 8375C).", "r²SCAN+rVV10+SOC single point with density of states (9 atoms, 90 k-points, 720-point k-mesh for the density of states): 34 s on 16 vCPUs (Intel Xeon 6975P-C).", "The learned potential PET-MAD, first guess at the structure, which DFT may not use (9 atoms): 13 s on 4 vCPUs (AMD EPYC).", "r²SCAN+rVV10 single point, 5 runs (9 atoms): from 10 s (144 k-points, light settings) to 13 s (36 k-points, spin-polarised) on 4 vCPUs (AMD EPYC), summing to 56 s.", "r²SCAN+rVV10 single point, 12 runs: from 8 s (9 atoms, 144 k-points, spin-polarised, light settings) to 4.0 min (63 atoms, 72 k-points) on 16 vCPUs (AMD EPYC), summing to 6.5 min.", "r²SCAN+rVV10 relaxation, 3 runs: from 18 s (9 atoms, 144 k-points, 8 steps) to 7.3 min (63 atoms, 36 k-points, 8 steps) on 16 vCPUs (AMD EPYC), summing to 8.1 min.", "r²SCAN+rVV10 single point with band energies (9 atoms, 225 k-points, bands at 268 k-points): 14 s on 16 vCPUs (AMD EPYC).", "The learned potential PET-MAD, relaxations of the shaken end members, with the choice of their supercell (63 atoms): 91 s on 4 vCPUs (AMD EPYC).", "icet and the learned potential PET-MAD, search for a special quasirandom structure, and its relaxation to start DFT from (63 atoms): 57 s on 4 vCPUs (AMD EPYC).", "r²SCAN+rVV10 relaxation, unconverged (63 atoms, 36 k-points, 7 steps): 9.9 min on 16 vCPUs (AMD EPYC).", "Together these used 7.4 vCPU-hours and 6 s of an H100.", "Of these, the runs added for a random alloy's supercell (methods run: r²SCAN+rVV10, a learned potential) used 7.3 vCPU-hours and 6 s of an H100.", "A calculation may also rest on runs that weren't added for it.", "Its runs, timed or not, include those on its pure end members."]}}